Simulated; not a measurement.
{"formula": "Ca2PdGa3Al4", "space_group": "P-4m2", "property": "optical response and colour of a metal", "method": {"name": "r²SCAN", "program": "dft", "known_error": "In our tests on 21 metals, its reflectance near 633 nm missed the measured one by 4 percentage points in the median, but by 19 to 28 in copper, TiN and AuAl₂, and in an earlier test by 38 in VN."}, "notes": ["The spectrum is that of independent particles, without local fields or spin–orbit coupling. The free electrons' damping isn't calculated, but taken as 0.1 eV. The transitions between bands are smeared by 0.1 eV, and their lifetimes, which would smooth peaks and dips, are left out.", "A reflectance is a flat surface's at normal incidence, and the colour is that of its mirror reflection in daylight. They and ε are means over polarisations. The film is free-standing and has that mean ε, and the sunlight is AM1.5G. The sphere is far smaller than the wavelength, and a value for a range is a mean over photon energy. The dip is the lowest clear local minimum from 390 to 750 nm, and its place is only rough.", "The lowest plasmon is taken as the first energy at which ε₁ rises through zero with an ε₂ under 2, or under 5 if that zero is sharp. The strongest peak of energy loss can lie far higher. Over 8 eV ε₁ often grazes zero, so the plasmon can be many eV wide, and another zero could have counted. Its energy hasn't been tested against measurement."], "values": {"unscreened_plasma_energy_of_free_electrons_eV": 4.43, "least_unscreened_plasma_energy_over_polarisations_eV": 2.7, "polarisation_of_plasmon_and_onset": "across c", "lowest_plasmon_eV": 13.65, "interband_onset_eV": null, "reflectance_percent": {"450 nm": 59, "550 nm": 57, "633 nm": 49, "650 nm": 48}, "permittivity_at_633_nm": {"ε1": 7.6, "ε2": 19}, "dip_in_reflectance": {"wavelength_nm": 650, "reflectance_percent": 48}, "interband_ε2": {"0.5 eV": 36, "0.75 eV": 32, "1 eV": 27, "1.25 eV": 17, "1.5 eV": 21, "2 eV": 19, "3 eV": 21, "5 eV": 5.9}, "colour_CIELAB": {"L*": 79, "a*": -3, "b*": -4, "C*": 5}, "sunlight_absorbed_by_an_opaque_piece_percent": 42, "daylight_through_a_10_nm_film_percent": 17, "width_of_hyperbolic_range_eV": 0.0, "absorption_of_a_small_sphere_in_water_um2_per_um3": {"400 to 700 nm": 10, "700 to 1350 nm": 6.3}, "mean_interband_ε2_from_800_to_2500_nm": 26}, "structure": {"cell": {"a": 4.196, "c": 11.04}, "sites": [["Ca", "2g", 0, 0.5, 0.2426], ["Pd", "1a", 0, 0, 0], ["Ga", "1b", 0.5, 0.5, 0], ["Ga", "2g", 0, 0.5, 0.6425], ["Al", "1c", 0.5, 0.5, 0.5], ["Al", "1d", 0, 0, 0.5], ["Al", "2g", 0, 0.5, 0.8713]], "relaxed_in": "r²SCAN", "starting_structure": "a calculated one from the Alexandria database"}, "ground_state": {"method": "r²SCAN", "program": "dft", "energy_above_hull_meV_per_atom": 78, "magnetic_order": "none"}, "notes_on_the_results": {"notes": ["The free electrons' plasma energy is 4.43 eV (5.1 across c and 2.7 along c). The plasmon is given for light polarised across c, where the crystal conducts best. That polarisation's ε₁ first rises through zero at 1.41 eV, but with an ε₂ of 12 that is too damped to count as a plasmon. The lowest zero that is sharp, or has little loss, is the plasmon at 13.65 eV.", "Up to 8 eV, the mean ε₂ of the transitions between bands has a local peak of 27 at 2.3 eV. For light polarised across c, the ε₂ of the transitions between bands is already over 1 at 0.3 eV, the lowest energy that is looked at, so no onset is given. A clear window, in which it stays under 1 just above the plasmon, is looked for only where the plasmon lies under 5 eV.", "At 633 nm, by axis, ε is 12 + 15i across c and −0.71 + 26i along c. Depending on the polarisation, it reflects 44% across c and 58% along c, a contrast of 15 points by the unrounded values.", "Between 0.5 and 5 eV, a small sphere of it in water absorbs with its most prominent peak at 1.36 eV, where its cross-section for each volume is 9.3 μm² per μm³ and ε is −2.6 + 12i for the polarisation that absorbs most. By 5 eV that cross-section has risen further, to 84. The sphere's plasmon needs ε₁ near −3.5 and a small ε₂.", "From 0.41 eV to 1.41 eV, ε₁ is negative for one polarisation and positive for another, and that is the widest of several such stretches. But to count as hyperbolic it has to be larger in size than ε₂ in both, and no such range is 0.05 eV wide. Within that stretch it comes nearest at 0.88 eV, where ε is −27 + 33i across c and 24 + 32i along c."]}, "run_times": {"this_property": ["r²SCAN single point with independent-particle optics (10 atoms, 324 k-points, 162-point k-mesh for the optics, 118 bands, k·p interpolation between the k-points): 1.8 min on 4 vCPUs (AMD EPYC)."]}}